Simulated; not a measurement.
{"formula": "CsTlPb2Br6", "space_group": "R3", "property": "spin–orbit splittings at the band edges", "method": {"name": "r²SCAN with spin–orbit coupling", "program": "dft", "known_error": "In our tests on 11 semiconductors with no atom heavier than tellurium, r²SCAN's split-off energies were typically 5% under the measured ones (in Carrier and Wei, arXiv:cond-mat/0403409), while its gaps are usually too narrow, and its spin splittings have had only one test against measurement (Sakano et al., arXiv:1205.3005)."}, "notes": ["The bands, and so the gap, were made self-consistent with spin–orbit coupling, with no atom moved.", "Coordinates of k are in the reciprocal axes of the conventional cell.", "The remaining notes are on the crystal's structure and ground state.", "Without spin–orbit coupling, the gap in r²SCAN+rVV10 of a halide of Tl or Pb is typically about 10% too narrow.", "With spin–orbit coupling a gap in r²SCAN+rVV10 is usually too narrow, so it needn't be nearer the real one than the gap without."], "caution": "Some of these results are doubtful; see the notes after them.", "values": {"r²SCAN_gap_without_the_coupling_eV": 2.64, "r²SCAN_gap_with_the_coupling_eV": 1.5, "valence_top_at": "near k = (0.03, 0, 0)", "conduction_bottom_at": "near k = (0.03, 0.03, 0)", "valence_spin_splitting_meV": 30, "valence_spin_splitting_coefficient_α_eV_Å": 0.56, "conduction_spin_splitting_meV": 130, "conduction_spin_splitting_coefficient_α_eV_Å": 1.4}, "structure": {"cell": {"a": 8.263, "c": 19.63}, "sites": [["Cs", "3a", 0, 0, 0], ["Tl", "3a", 0, 0, 0.473], ["Pb", "3a", 0, 0, 0.2529], ["Pb", "3a", 0, 0, 0.7581], ["Br", "9b", 0.0112, 0.4043, 0.5113], ["Br", "9b", 0.0186, 0.5805, 0.0143]], "relaxed_in": "r²SCAN+rVV10", "starting_structure": "a calculated one from the Alexandria database"}, "ground_state": {"method": "r²SCAN+rVV10", "program": "dft", "energy_above_hull_meV_per_atom": 51, "magnetic_order": "none"}, "notes_on_the_results": {"notes": ["r²SCAN's gap with the coupling, 1.50 eV, is well under HSE06's, 2.93, which can make the spin splittings many times too large.", "Without the coupling, neither edge is a threefold level that lies clear of the other bands, so no split-off energy is given.", "Spins at the valence edge: the band's two branches lie 30 meV apart. The edge lies 0.027 Å⁻¹ from Γ, where time reversal makes them meet, and 5.2 meV higher than the band there. Near Γ they part by 2αk, with a linear coefficient α of 0.56 eV Å across [0 0 1] and 0.16 along it. The spins circle round the point at right angles to k, in Rashba's pattern. Their component along any one axis makes up at most 48% of their squared length, with each direction of k weighted by its splitting squared. Rashba's pattern makes up 95% of the spins' squared length, with the same weights.", "Spins at the conduction edge: the band's two branches lie 128 meV apart. The edge lies 0.048 Å⁻¹ from Γ, where time reversal makes them meet, and 35 meV lower than the band there. Near Γ they part by 2αk, with a linear coefficient α of 1.40 eV Å across [0 0 1] and 0.79 along it. The spins mix Rashba's pattern with a radial one. Their component along any one axis makes up at most 41% of their squared length, with each direction of k weighted by its splitting squared. Rashba's pattern makes up 80% of the spins' squared length, with the same weights."]}, "run_times": {"this_property": ["r²SCAN single point, 2 runs (10 atoms): 9 s (3×3×3 k-mesh) and 19 s (5×5×5 k-mesh) on 4 vCPUs (Intel Xeon).", "r²SCAN single point with band energies, 4 runs (10 atoms, 3×3×3 k-mesh): from 9 s (bands at 3 k-points) to 25 s (bands at 43 k-points) on 4 vCPUs (Intel Xeon), summing to 65 s.", "r²SCAN+SOC single point with band energies (10 atoms, 3×3×3 k-mesh, with a search for the band edges over many further k-points): 51 s on 16 vCPUs (Intel Xeon).", "Together these used 20 vCPU-minutes."]}}